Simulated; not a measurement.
{"material": "amorphous Si₅₄Al₃₀Ca₁₆ oxide", "family": "silicate glasses and oxynitrides", "design": {"base": "Si", "second": "Al", "second_percent": 30, "third": "Ca", "third_percent": 16, "fourth": null, "fourth_percent": 0, "nitrogen": 0}, "nominal_atomic_percent": {"Al": 11.15, "Ca": 5.95, "O": 62.83, "Si": 20.07}, "method": "One cell of this glass, which learned potentials quenched from the melt and DFT then relaxed. One cell's values scatter about the glass's. Springs kept the hot anions from pairing. So fast a quench leaves more disorder than a real glass has, and the composition may really crystallise or unmix. VASP then calculated the cells in r²SCAN+rVV10 at one k-point, without spin. A cell counts as relaxed if no force is over 0.15 eV/Å. A learned potential proposes how the ions follow a strain or a field, and directions in which it slides are pinned. That can leave one cell's modulus a fifth too high. The moduli are Voigt's averages, an upper bound. Neighbours are counted within 1.32 times the cation's usual distance to its three nearest anions, and their means are over the cations. The mean bond length averages each kind of bond's median. The formation energy is from the elements' crystals and molecules, whose runs had their own cutoff and k-meshes, with no correction. The electrons' responses are plain r²SCAN's. The spectrum is of independent electrons on a finer mesh, with the empty bands raised by HSE06's shift. Tauc's line is fitted where α is 30,000 to 200,000 per cm, and no gap is given where it ends well below the cells' lowest transitions. The index is at 633 nm, from ε∞ in a finite field, with that spectrum's dispersion.", "check_against_measurements": {"summary": "Against measurements on dense films and bulk glasses of oxides and oxynitrides, this method's mean error, and its root-mean-square error in a change, were: density 1% low and 5% (45 cases); Young's modulus 18% low and 21% (29 cases); index 1% high and 3% (34 cases); dielectric constant κ 3% low and 37% (76 cases); Tauc gap 13% low and 23% (31 cases, and 1 with no value). Over amorphous materials of all sorts, they were 1% high and 2% for 50 bond lengths, and 1% high and 13% for 53 coordination numbers. No formation energy or thermal conductivity was compared.", "properties": {"density": {"bar": "met", "least_change_taken_as_resolved": "12%"}, "Young's modulus": {"bar": "missed, with an error in a change of 21% (23% among films), against a bar of 11% and 64% for predicting no change", "least_change_taken_as_resolved": "26%"}, "refractive index": {"bar": "missed, with an error in a change of 4.1% among films, against a bar of 3.5% and 19% for predicting no change", "least_change_taken_as_resolved": "7%"}, "dielectric constant κ": {"bar": "missed, with an error in a change of 37% (45% among films), against a bar of 15% and 90% for predicting no change", "least_change_taken_as_resolved": "57%"}, "Tauc gap": {"bar": "missed, with an error in a change of 23%, against a bar of 9% and 39% for predicting no change", "least_change_taken_as_resolved": "26%"}, "mean bond length": {"bar": "missed, with an error in a change of 2.7% among films, against a bar of 2% and 22% for predicting no change", "least_change_taken_as_resolved": "4%"}, "mean coordination number": {"bar": "missed, with an error in a change of 13% (15% among films), against a bar of 10% and 69% for predicting no change", "least_change_taken_as_resolved": "17%"}}}, "atoms_in_the_cell": {"Al": 10, "Ca": 6, "O": 61, "Si": 20}, "density_g_per_cm3": 2.466, "youngs_modulus_gpa": 65.62, "mean_coordination": 4.389, "mean_bond_length_angstrom": 1.859, "formation_energy_ev_per_atom": -3.109, "static_dielectric_constant": 6.609, "refractive_index": 1.536, "tauc_gap_ev": 6.718, "bulk_modulus_gpa": 44.342, "shear_modulus_gpa": 26.177, "electronic_dielectric_constant": 2.327, "hse06_gap_between_levels_at_gamma_ev": 5.444, "failures": [], "structure_from_the_learned_potential": {"cubic_cell_side_angstrom": 11.158, "positions_angstrom": {"Al": [[2.508, 2.644, 6.594], [2.286, 5.383, 4.934], [0.674, 2.072, 9.11], [8.603, 0.922, 2.009], [6.256, 6.854, 2.038], [10.256, 0.88, 6.67], [9.348, 6.634, 0.981], [3.513, 8.66, 8.421], [8.074, 9.681, 6.931], [4.938, 9.348, 3.719]], "Ca": [[4.316, 8.802, 0.75], [10.911, 3.322, 1.032], [7.016, 3.738, 1.348], [4.35, 10.891, 6.45], [10.254, 4.296, 7.12], [7.161, 6.428, 9.837]], "O": [[9.844, 4.131, 4.607], [10.356, 8.883, 9.063], [10.742, 2.191, 7.644], [10.097, 6.533, 4.952], [3.826, 4.875, 3.877], [4.233, 2.049, 6.054], [4.705, 6.611, 1.167], [2.391, 9.602, 7.48], [8.039, 11.107, 3.327], [11.123, 2.317, 3.271], [9.511, 6.678, 10.3], [10.025, 5.541, 2.285], [7.066, 10.54, 5.873], [2.884, 6.957, 5.243], [7.292, 9.014, 8.319], [10.756, 3.378, 9.84], [0.754, 10.075, 0.528], [10.223, 6.703, 7.623], [8.722, 10.605, 10.348], [6.414, 0.115, 9.672], [6.303, 5.387, 3.083], [8.828, 3.996, 0.176], [8.37, 2.012, 9.627], [5.837, 4.036, 5.379], [1.137, 1.683, 11.029], [10.141, 0.835, 1.108], [1.539, 7.582, 0.834], [9.509, 1.581, 5.264], [5.899, 8.401, 2.669], [0.974, 5.316, 3.807], [9.182, 10.913, 7.729], [7.393, 1.212, 0.765], [0.853, 6.806, 9.522], [6.006, 8.649, 10.502], [2.31, 2.938, 2.826], [5.468, 6.544, 5.325], [0.241, 10.803, 6.433], [4.187, 7.339, 7.532], [10.146, 8.154, 1.312], [5.432, 10.983, 3.989], [1.723, 0.406, 2.953], [2.115, 4.305, 6.248], [8.68, 2.541, 2.796], [6.766, 1.723, 4.99], [2.891, 5.607, 10.77], [0.564, 8.232, 6.126], [1.709, 1.798, 5.241], [3.454, 9.554, 2.746], [9.056, 8.574, 6.113], [4.766, 9.878, 8.473], [7.616, 6.534, 1.025], [4.193, 4.011, 1.329], [4.645, 8.903, 5.395], [3.053, 8.164, 10.025], [2.234, 10.017, 4.998], [2.169, 2.129, 8.207], [11.009, 0.246, 9.626], [0.875, 9.058, 2.922], [8.599, 4.496, 8.651], [5.652, 4.894, 10.595], [4.884, 2.594, 3.432]], "Si": [[5.386, 2.523, 5.023], [10.543, 5.45, 3.825], [4.241, 7.433, 5.939], [0.214, 0.398, 0.141], [9.797, 10.389, 9.165], [7.704, 0.758, 10.398], [1.304, 9.658, 6.299], [9.093, 3.507, 9.804], [4.366, 5.292, 0.277], [10.493, 7.257, 9.168], [2.069, 7.001, 10.563], [6.94, 0.175, 4.474], [0.465, 8.704, 1.395], [1.462, 1.821, 3.689], [6.165, 9.677, 9.291], [9.701, 2.593, 4.06], [2.063, 10.042, 3.398], [3.765, 3.571, 2.802], [10.261, 7.576, 6.173], [5.438, 5.251, 4.426]]}}, "structure_relaxed_by_dft": {"cubic_cell_side_angstrom": 11.131, "positions_angstrom": {"Al": [[2.501, 2.652, 6.583], [2.286, 5.382, 4.908], [0.676, 2.074, 9.094], [8.572, 0.907, 2.0], [6.251, 6.854, 2.028], [10.227, 0.883, 6.662], [9.317, 6.632, 0.973], [3.501, 8.636, 8.418], [8.057, 9.659, 6.915], [4.927, 9.337, 3.721]], "Ca": [[4.333, 8.81, 0.759], [10.826, 3.308, 1.021], [6.96, 3.718, 1.339], [4.298, 10.886, 6.447], [10.18, 4.276, 7.07], [7.161, 6.373, 9.783]], "O": [[9.817, 4.125, 4.579], [10.347, 8.853, 9.031], [10.712, 2.197, 7.628], [10.074, 6.52, 4.919], [3.837, 4.864, 3.888], [4.221, 2.069, 6.034], [4.696, 6.607, 1.167], [2.377, 9.576, 7.483], [8.018, 11.071, 3.324], [11.103, 2.324, 3.253], [9.512, 6.642, 10.278], [10.0, 5.528, 2.254], [7.038, 10.499, 5.86], [2.881, 6.955, 5.211], [7.294, 8.967, 8.297], [10.716, 3.368, 9.822], [0.754, 10.047, 0.536], [10.184, 6.672, 7.593], [8.713, 10.559, 10.337], [6.41, 0.092, 9.636], [6.304, 5.393, 3.078], [8.763, 3.969, 0.165], [8.356, 1.985, 9.586], [5.861, 4.045, 5.386], [1.142, 1.688, 11.01], [10.108, 0.839, 1.101], [1.486, 7.534, 0.835], [9.496, 1.576, 5.249], [5.892, 8.399, 2.667], [0.982, 5.303, 3.774], [9.151, 10.89, 7.716], [7.362, 1.198, 0.76], [0.872, 6.779, 9.466], [5.987, 8.597, 10.464], [2.339, 2.92, 2.83], [5.47, 6.546, 5.336], [0.226, 10.769, 6.439], [4.155, 7.309, 7.528], [10.082, 8.16, 1.317], [5.403, 10.982, 3.983], [1.71, 0.4, 2.942], [2.101, 4.305, 6.22], [8.652, 2.53, 2.779], [6.775, 1.722, 5.006], [2.883, 5.59, 10.745], [0.568, 8.196, 6.12], [1.701, 1.793, 5.236], [3.442, 9.524, 2.749], [9.032, 8.554, 6.087], [4.763, 9.841, 8.433], [7.592, 6.521, 1.001], [4.21, 4.013, 1.335], [4.629, 8.902, 5.397], [3.044, 8.163, 10.031], [2.219, 9.998, 4.999], [2.17, 2.115, 8.19], [10.99, 0.245, 9.601], [0.853, 9.027, 2.932], [8.557, 4.476, 8.613], [5.649, 4.89, 10.56], [4.929, 2.609, 3.425]], "Si": [[5.401, 2.534, 5.029], [10.524, 5.438, 3.794], [4.226, 7.427, 5.933], [0.22, 0.4, 0.145], [9.781, 10.357, 9.144], [7.69, 0.741, 10.369], [1.293, 9.629, 6.299], [9.054, 3.489, 9.769], [4.363, 5.287, 0.273], [10.478, 7.227, 9.134], [2.062, 6.983, 10.541], [6.919, 0.176, 4.472], [0.44, 8.68, 1.402], [1.466, 1.82, 3.68], [6.156, 9.629, 9.257], [9.678, 2.585, 4.039], [2.049, 10.01, 3.397], [3.787, 3.568, 2.806], [10.233, 7.551, 6.149], [5.45, 5.257, 4.429]]}}, "run_times": ["melt and quench on the learned potential PET-MAD-S 1.6 (with VASP's single points, to correct its pressure), 6 runs (97 to 102 atoms): 2,595 to 10,487 s each on 4 vCPUs (AMD EPYC, Intel Xeon).", "r²SCAN+rVV10 relaxation in VASP, 6 runs (97 to 102 atoms): 289 to 814 s each on 16 vCPUs (AMD EPYC, Intel Xeon).", "r²SCAN response to a field in VASP, 4 runs (97 to 102 atoms): 1,074 to 1,796 s each on 16 vCPUs (AMD EPYC, Intel Xeon).", "r²SCAN response to a field in VASP (again, by damped steps, as the Born charges had missed their sum rule), 3 runs (97 to 102 atoms): 1,246 to 2,837 s each on 16 vCPUs (AMD EPYC, Intel Xeon).", "r²SCAN+rVV10 force constants in VASP, 4 runs (97 to 102 atoms): 571 to 1,074 s each on 16 vCPUs (AMD EPYC).", "r²SCAN+rVV10 elastic constants in VASP, 6 runs (97 to 102 atoms): 757 to 1,433 s each on 16 vCPUs (AMD EPYC).", "HSE06 levels in VASP, 4 runs (97 to 102 atoms): 175 to 232 s each on 16 vCPUs (AMD EPYC, Intel Xeon).", "r²SCAN optical spectrum in VASP, 4 runs (97 to 102 atoms): 424 to 773 s each on 16 vCPUs (AMD EPYC, Intel Xeon)."]}